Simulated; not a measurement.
{"formula": "Sr3Au4Al4", "space_group": "Immm", "property": "orbital make-up of the electronic states", "method": {"name": "r²SCAN, with Löwdin's projections of the states", "program": "our DFT code", "known_error": "In our tests on 61 crystals, our DFT code and VASP agreed within 0.05 eV on a centre and 1 point on a share nine times in ten, but another choice of orbitals often changes a share by 10 to 60% of itself, and typically moves a centre by 0.1 eV, or by 0.3 for an early metal's d and 0.7 for a metal's p."}, "notes": ["Our DFT code projects the states on free atoms' orbitals, made orthogonal by Löwdin's method, and our own script averages over energy, so counts and shares are approximate.", "A shell's centre is the mean energy of the middle 80% of its filled states, over all its element's atoms, and its marks are the means around their 10% and 90% points. Its count includes its share of the bonds, so a formally empty shell has one too.", "Energies are from the Fermi level, and states are counted down to −12 eV, or −17 for Al 3p. A shell may have gaps between its marks, so its centre is a mean and needn't be a level. Weight in a distant band can pull a mark far out, and the centre too.", "Densities of states are of both spins, and are converged to about 5%, except beside narrow peaks and in dips. Those at the Fermi level are averaged over about 0.1 eV, so beside a steep edge they take in its tail.", "The rest of the states lies in shells that aren't named, such as most elements' outer s, or in no orbital, as between the atoms. Most metals' empty p shells aren't projected on, so their neighbours' counts and shares take in part of that weight.", "The empty d shell of Sr is projected on for the shares, and not for the counts.", "The d shell of Sr is wide enough to take in part of the neighbours' states, so its weight at the Fermi level can be too high.", "These states are calculated without spin–orbit coupling, which would split Au 5d."], "caution": "The crystal's structure or ground state is in some doubt; see the notes after the results.", "values": {"filled_shells": {"Au 5d": {"electrons_per_atom": 9.7, "centre_eV": -5.27, "lower_mark_eV": -6.1, "upper_mark_eV": -4.5}, "Al 3p": {"electrons_per_atom": 2.6, "centre_eV": -2.95, "lower_mark_eV": -6.6, "upper_mark_eV": -0.5}}, "states_at_the_fermi_level_per_eV_per_atom": 0.41, "mean_states_per_eV_per_atom_in_ranges_from_the_fermi_level": {"−1.5 to 0 eV": 0.38, "−0.3 to 0 eV": 0.38, "0 to 0.3 eV": 0.46, "0 to 1.5 eV": 0.42}, "shares_at_the_fermi_level_percent": {"Al 3p": 32, "Sr 4d": 32, "Au 5d": 5, "the rest": 30}, "states_at_the_fermi_level_per_eV_per_atom_of_its_element": {"Sr 4d": 0.48, "Au 5d": 0.059, "Al 3p": 0.36}}, "structure": {"cell": {"a": 4.389, "b": 7.473, "c": 14.926}, "sites": [["Sr", "2a", 0, 0, 0], ["Sr", "4j", 0.5, 0, 0.3793], ["Au", "4h", 0, 0.2108, 0.5], ["Au", "4i", 0, 0, 0.2189], ["Al", "8l", 0, 0.3093, 0.3211]], "relaxed_in": "r²SCAN", "starting_structure": "a guess, made by putting other elements into a known structure and scaling its cell"}, "ground_state": {"method": "r²SCAN", "program": "our DFT code", "energy_above_hull_meV_per_atom": 14, "magnetic_order": "none"}, "notes_on_the_results": {"notes": ["Within 1.5 eV of the Fermi level the density of states, per eV and atom and averaged over about 0.1 eV, is highest (0.49) at +0.20 eV. It stays above half of that from −2.12 to +1.48 eV, which reaches beyond those 1.5 eV. Within 1.5 eV of the Fermi level it is lowest (0.23) at the upper end of that range.", "The remaining notes are on the crystal's structure and ground state.", "Another structure of this formula, one from Alexandria in space group I-43m, lies 11 meV per atom below the crystal."]}, "run_times": {"this_property": ["Our DFT code, r²SCAN single point with density of states, 2 runs (11 atoms, 9×9×9 k-mesh, 16×16×16 k-mesh for the density of states): 40 to 47 s each on 16 vCPUs (AMD EPYC).", "Of these, the runs added for the analysis of the shells (methods run: r²SCAN) used 13 vCPU-minutes.", "Of these, the runs added for the analysis of the Fermi level (methods run: r²SCAN) used 11 vCPU-minutes.", "A calculation may also rest on runs that weren't added for it."]}}